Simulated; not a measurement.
{"title": "Mg(C₅H₅)₂(g) + NH₂* → NH(MgC₅H₅)* + C₅H₆(g), at a surface Al atom on otherwise H-covered AlN(0001)", "sort": "exchange with a surface group", "process": "epitaxy on AlN from the vapour, or its doping, pretreatment or contamination", "equation": "Mg(C₅H₅)₂(g) + NH₂* → NH(MgC₅H₅)* + C₅H₆(g)", "surface": "H-covered AlN(0001): the face that ends in Al. Three top atoms in four bear H, except at the reacting site. The site is two neighbouring top atoms (Al and Al), of which the first bears NH₂ and the second H. The step takes place at the first of those two atoms. In the equation, * marks a group on the surface.", "molecules": ["magnesocene"], "series": [{"series": "exchange with a surface group, as the reaction changes (crystal: AlN; face: (0001); cover of the other sites: H; other atom's group: H; at a surface Al atom, with one top atom in four uncovered)", "what_changes": "the reaction", "here": "Mg(C₅H₅)₂(g) + NH₂* → NH(MgC₅H₅)* + C₅H₆(g)"}, {"series": "exchange with a surface group, as the crystal changes (reaction: Mg(C₅H₅)₂(g) + NH₂* → NH(MgC₅H₅)* + C₅H₆(g); face: (0001); cover of the other sites: H; other atom's group: H)", "what_changes": "the crystal", "here": "AlN, at a surface Al atom, with one top atom in four uncovered"}], "method": {"slab": "The slab has 8 atomic layers, and was built at the bulk's r²SCAN+rVV10 lattice constants. Its lowest two layers are held, as is the underside's ending of H on three dangling bonds in four and BF₃ on the fourth. The top's reconstruction and cover were chosen, and weren't tested against others. For this record DFT relaxed all but the 45 held atoms of the slab's 128 (Al₄₈B₃N₄₉H₁₉F₉), in a periodic cell of 10.75 by 10.75 Å at 120° (1.00 nm²) that is 30 Å high.", "dft": "Plane-wave PAW DFT in our DFT code, with a cutoff of 570 eV (around which the plane waves fade out), a 2×2 mesh of k-points shifted from Γ by 0.5 and 0.5 of a step, Gaussian smearing of 0.02 eV and a dipole correction. Each gas is one molecule in a box, at the same cutoff. Structures were converged on r²SCAN+rVV10's own forces, to 0.03 eV/Å unless a doubt says otherwise, by our optimiser, in which a learned potential only chooses the next point. Each energy is then a single point with a search for lower electronic states, magnetic ones included. The values in HSE06-D3(BJ), rev-vdW-DF2, RPBE and ωB97M-V are such single points on r²SCAN+rVV10's structures, and not those methods' own minima or saddles. RPBE has no dispersion term, so can put a state that dispersion binds, as it does a large adsorbed molecule, far too high.", "search": "Paths were searched with the potential PET-MAD (PET-MAD-S 1.6, learned from r²SCAN without spin), with D3(BJ) added. From 2 choices of reacting atoms it relaxed 112 poses with the bonds half made, tried to climb from 16 of them to saddles, and drove the bonds from 10 other starts, and found 12 paths, repeats included. 2 of the lowest paths were then tried in DFT. The record gives one that runs downhill from the gas if there is one, and otherwise the lowest, preferring those without side reactions. Each saddle has a negative curvature in DFT, and was followed down on both sides. A lower path, or another reaction altogether, may exist. Any barrier between the gas and the path's start wasn't searched for in DFT.", "zero_point_terms": "They are harmonic, from the vibrations of 16 atoms at and around the reacting bonds, with all the others held. Each is for r²SCAN+rVV10's own states, and needn't suit a method whose value is between others. None is given for a value whose free molecule isn't wholly among those atoms.", "warnings": "The optimiser's points go through the program's interface for dynamics, which can warn of a trajectory's energy whenever the search jumps to an unrelated structure. A real change of electronic state at a given structure shows against its single point, and is then listed as a doubt."}, "known_errors": ["This sort of step hasn't been checked against measurements. Where 17 of our saddles' energies from the gas were set against experiments, mostly for small molecules on silicon and metals, r²SCAN+rVV10 was off by 0.38 eV on average (70% of their mean size), and too low in 16. On the same structures the error was 0.30 eV (55%) in rev-vdW-DF2, 0.28 eV (51%) in RPBE.", "In 94 random steps of this kind, a second search with two to four times the tries found a path more than 0.1 eV lower, or one with no barrier, in 6, where barriers averaged 1.0 eV. Six slower ones hadn't ended, and neither search can find a mechanism that wasn't among its routes.", "On our structures, mostly of non-metals, VASP's single points repeated 133 of r²SCAN+rVV10's barriers to 0.008 eV on average (1% of their mean size), and 159 reaction energies to 0.012 eV (1%). A finer k-mesh moved such values by under 0.01 eV on average (under 1%), and by 0.17 eV at most.", "Energies are electronic ones, extrapolated to no smearing, with no zero-point, thermal or entropy terms and no spin–orbit coupling. They hold for this slab and coverage, and the slab's size wasn't varied for this case."], "doubts": ["Some of these results are doubtful; see the notes after them."], "reacting_bonds": {"site_and_mechanism": "the two bonds swap partners", "bonds_to_form": ["Mg129–N126", "C130–H128"], "bonds_to_break": ["Mg129–C130", "N126–H128"], "bonds_free_to_break_or_stay": ["Mg129–C131", "Mg129–C132", "Mg129–C133", "Mg129–C134"]}, "outcome": "Three saddles were found on the path.", "values": [{"quantity": "barrier", "definition": "The energy of saddle 3 less that of intermediate 3. It's the path's largest rise from a minimum to a later saddle.", "eV": {"r²SCAN+rVV10": 1.81, "HSE06-D3(BJ)": 1.91, "rev-vdW-DF2": 1.71, "RPBE": 1.66, "ωB97M-V": 1.94}, "agreement": "The slab's 4 methods with dispersion span 0.23 eV, or 13% of r²SCAN+rVV10's value.", "zero_point_term_to_add_eV": {"r²SCAN+rVV10": -0.16}}, {"quantity": "saddle's energy from the gas", "definition": "The energy of saddle 3 less that of the reactants apart. It's negative where the saddle lies below the gas's level.", "eV": {"r²SCAN+rVV10": 0.3, "HSE06-D3(BJ)": 0.02, "rev-vdW-DF2": 0.31, "RPBE": 1.59, "ωB97M-V": 0.26}, "agreement": "The slab's 4 methods with dispersion agree on the sign, and span 0.29 eV, or 97% of r²SCAN+rVV10's value. RPBE, without dispersion, has the same sign as r²SCAN+rVV10."}, {"quantity": "reverse barrier, out of an earlier well", "definition": "The energy of saddle 2 less that of intermediate 3. It's the largest such rise on the way back from the path's end. Intermediate 3 comes before the step's own change is complete, and from the path's end back to it the largest rise is only 0.84 eV in r²SCAN+rVV10.", "eV": {"r²SCAN+rVV10": 1.49, "HSE06-D3(BJ)": 1.59, "rev-vdW-DF2": 1.47, "RPBE": 1.46, "ωB97M-V": 1.58}, "agreement": "The slab's 4 methods with dispersion span 0.12 eV, or 8% of r²SCAN+rVV10's value.", "zero_point_term_to_add_eV": {"r²SCAN+rVV10": -0.06}}, {"quantity": "adsorption energy", "definition": "The energy of the path's start less that of the reactants apart. It's negative where the gas binds, before it reacts. Only places near the reacting sites were searched.", "eV": {"r²SCAN+rVV10": -1.22, "HSE06-D3(BJ)": -1.39, "rev-vdW-DF2": -1.1, "RPBE": 0.04, "ωB97M-V": -1.31}, "agreement": "The slab's 4 methods with dispersion agree on the sign, and span 0.29 eV, or 24% of r²SCAN+rVV10's value. RPBE, without dispersion, has the opposite sign to r²SCAN+rVV10."}, {"quantity": "reaction energy", "definition": "The energy of the products apart less that of the reactants apart. It's negative where the step releases energy. The surface after was relaxed from this path's end, and may not be in its lowest form.", "eV": {"r²SCAN+rVV10": 0.03, "HSE06-D3(BJ)": -0.16, "rev-vdW-DF2": -0.05, "RPBE": 0.12, "ωB97M-V": -0.08}, "agreement": "The slab's 4 methods with dispersion lie on both sides of zero, and span 0.19 eV."}, {"quantity": "reaction energy to the lowest product found", "definition": "The same equation's energy, to the lowest product of a separate search over sites and conformers, which a learned potential proposed and DFT relaxed. No path to that product was calculated. This case's series take this value. In it N126 is bonded to H128, Al6, Al10 and Mg129; Mg129 is bonded to H121, N126, C143, C142, C144, C141 and C140.", "eV": {"r²SCAN+rVV10": -0.09, "HSE06-D3(BJ)": -0.28, "rev-vdW-DF2": -0.16, "RPBE": 0.02, "ωB97M-V": -0.19}, "agreement": "The slab's 4 methods with dispersion agree on the sign, and span 0.19 eV."}, {"quantity": "reaction energy before anything leaves", "definition": "The energy of the path's end less that of the reactants apart.", "eV": {"r²SCAN+rVV10": -0.54, "HSE06-D3(BJ)": -0.85, "rev-vdW-DF2": -0.55, "RPBE": 0.41, "ωB97M-V": -0.76}, "agreement": "The slab's 4 methods with dispersion agree on the sign, and span 0.31 eV, or 57% of r²SCAN+rVV10's value. RPBE, without dispersion, has the opposite sign to r²SCAN+rVV10."}, {"quantity": "desorption energy of what leaves", "definition": "The energy of the products apart less that of the path's end. It includes the surface's relaxation afterwards, and no barrier to it was searched for.", "eV": {"r²SCAN+rVV10": 0.57, "HSE06-D3(BJ)": 0.69, "rev-vdW-DF2": 0.5, "RPBE": -0.29, "ωB97M-V": 0.68}, "agreement": "The slab's 4 methods with dispersion agree on the sign, and span 0.19 eV, or 33% of r²SCAN+rVV10's value. RPBE, without dispersion, has the opposite sign to r²SCAN+rVV10.", "zero_point_term_to_add_eV": {"r²SCAN+rVV10": -0.02}}], "rate_constants": {"about": "log₁₀ of rates in s⁻¹ over one saddle at one site, by harmonic transition-state theory. Each takes its method's energies, and r²SCAN+rVV10's quantum vibrations of the atoms that the zero-point terms cover, with those under 50 cm⁻¹ raised to that. The spread is that of the methods with dispersion. It isn't the whole error, since tunnelling, other paths, anharmonic motion and the other atoms' entropy are left out. None is given where a barrier is too low for the theory, or from a molecule that the method binds by under 3kT. They haven't been checked against measurements, and aren't rates of growth or etching.", "tables": [{"of": "From intermediate 3 over saddle 3.", "rates": [{"celsius": 1100, "log10_per_second": {"r²SCAN+rVV10": 7.1, "HSE06-D3(BJ)": 6.8, "rev-vdW-DF2": 7.5, "RPBE": null, "ωB97M-V": 6.7}, "spread_in_decades": 0.8}, {"celsius": 1350, "log10_per_second": {"r²SCAN+rVV10": 8.1, "HSE06-D3(BJ)": 7.8, "rev-vdW-DF2": 8.4, "RPBE": null, "ωB97M-V": 7.7}, "spread_in_decades": 0.7}, {"celsius": 1600, "log10_per_second": {"r²SCAN+rVV10": 8.8, "HSE06-D3(BJ)": 8.6, "rev-vdW-DF2": 9.1, "RPBE": null, "ωB97M-V": 8.5}, "spread_in_decades": 0.6}]}, {"of": "Backwards from intermediate 3 over saddle 2.", "rates": [{"celsius": 1100, "log10_per_second": {"r²SCAN+rVV10": 8.0, "HSE06-D3(BJ)": 7.6, "rev-vdW-DF2": 8.1, "RPBE": null, "ωB97M-V": 7.7}, "spread_in_decades": 0.5}, {"celsius": 1350, "log10_per_second": {"r²SCAN+rVV10": 8.8, "HSE06-D3(BJ)": 8.5, "rev-vdW-DF2": 8.9, "RPBE": null, "ωB97M-V": 8.5}, "spread_in_decades": 0.4}, {"celsius": 1600, "log10_per_second": {"r²SCAN+rVV10": 9.4, "HSE06-D3(BJ)": 9.2, "rev-vdW-DF2": 9.5, "RPBE": null, "ωB97M-V": 9.2}, "spread_in_decades": 0.3}]}]}, "notes": ["Where two minima follow each other on the path, the saddle between them wasn't located. They can differ in conformation or in bonding."], "states": {"about": "All of these are r²SCAN+rVV10's, unless a key names another method. An atom's number is its place in the cell, and a bonded neighbour is any atom within about 1.3 times the sum of the covalent radii, which at a saddle can be a mere contact. Energies count from the surface before the step, with any arriving gas far away. An imaginary wavenumber is from DFT's curvature along a direction that the optimiser's model gave, so its size is a lower limit. Stiff vibrations are the harmonic ones above 1300 cm⁻¹, of the atoms around the reacting bonds alone. A slab's gap and edges are those of the whole thin slab at its k-points, surface states and underside included, so they aren't the material's own. Those points omit Γ, so they can overstate even the slab's gap, and serve only to compare states. Where a molecule has no bound empty level, its LUMO is a state of its box. The dipole is the whole cell's, and is positive where its positive end is on top.", "in_order": [{"state": "the surface before the step", "is": "a minimum", "lengths_Å": {"N126–H128": 1.02}, "stiff_vibrations_per_cm": [1552, 3383, 3485], "bonded_neighbours_Å": {"N126": "H128 1.02, H127 1.02, Al6 2.00, Al10 2.02", "H128": "N126 1.02"}, "bader_charges_e": {"N126": -1.66, "H128": 0.41}, "gap_eV": {"r²SCAN+rVV10": 4.24, "HSE06-D3(BJ)": 5.02}, "band_edges_from_the_vacuum_eV": {"r²SCAN+rVV10": {"highest_filled": -7.56, "lowest_empty": -3.32}, "HSE06-D3(BJ)": {"highest_filled": -8.07, "lowest_empty": -3.04}}, "dipole_e_Å": 0.08}, {"state": "the arriving gas", "is": "a molecule of MgC₁₀H₁₀", "lengths_Å": {"Mg129–C130": 2.32, "Mg129–C131": 2.32, "Mg129–C132": 2.32, "Mg129–C133": 2.32, "Mg129–C134": 2.32}, "bonded_neighbours_Å": {"Mg129": "10 C at 2.32 to 2.32", "C130": "H135 1.08, C131 1.42, C134 1.42, Mg129 2.32", "C131": "H136 1.08, C130 1.42, C132 1.42, Mg129 2.32", "C132": "H137 1.08, C133 1.42, C131 1.42, Mg129 2.32", "C133": "H138 1.08, C134 1.42, C132 1.42, Mg129 2.32", "C134": "H139 1.08, C133 1.42, C130 1.42, Mg129 2.32"}, "bader_charges_e": {"Mg129": 1.71, "C130": -0.2, "C131": -0.2, "C132": -0.2, "C133": -0.2, "C134": -0.2}, "homo_lumo_gap_eV": {"r²SCAN+rVV10": 5.24, "HSE06-D3(BJ)": 5.38}}, {"state": "the path's start", "is": "a minimum", "energy_eV": -1.22, "lengths_Å": {"Mg129–N126": 5.17, "C130–H128": 3.6, "Mg129–C130": 2.35, "N126–H128": 1.02, "Mg129–C131": 2.36, "Mg129–C132": 2.33, "Mg129–C133": 2.38, "Mg129–C134": 2.4}, "bonded_neighbours_Å": {"N126": "H127 1.02, H128 1.02, Al6 2.02, Al10 2.03", "H128": "N126 1.02", "Mg129": "10 C at 2.29 to 2.40", "C130": "H135 1.08, C134 1.39, C131 1.46, Mg129 2.35", "C131": "H136 1.10, C132 1.45, C130 1.46, Al1 2.20, Mg129 2.36", "C132": "H137 1.08, C133 1.39, C131 1.45, Mg129 2.33", "C133": "H138 1.08, C132 1.39, C134 1.44, Mg129 2.38", "C134": "H139 1.08, C130 1.39, C133 1.44, Mg129 2.40"}, "bader_charges_e": {"N126": -1.64, "H128": 0.4, "Mg129": 1.71, "C130": -0.18, "C131": -0.59, "C132": -0.18, "C133": -0.16, "C134": -0.14, "sum over the atoms from the gas": -0.01}, "gap_eV": {"r²SCAN+rVV10": 3.7, "HSE06-D3(BJ)": 4.44}, "dipole_e_Å": 0.92, "other_bonds_since_the_reactants": "Al1–C131 formed"}, {"state": "saddle 1", "is": "a saddle", "energy_eV": -0.6, "lengths_Å": {"Mg129–N126": 3.18, "C130–H128": 3.2, "Mg129–C130": 2.26, "N126–H128": 1.01, "Mg129–C131": 2.32, "Mg129–C132": 2.49, "Mg129–C133": 2.6, "Mg129–C134": 2.48}, "angles_deg": {"C130–Mg129–N126": 68, "H128–N126–Mg129": 93, "C131–Mg129–N126": 71, "C132–Mg129–N126": 106, "C133–Mg129–N126": 121, "C134–Mg129–N126": 99, "Mg129–C130–H128": 74, "N126–H128–C130": 77}, "imaginary_wavenumber_per_cm": 83, "bonded_neighbours_Å": {"N126": "H128 1.01, H127 1.01, Al6 1.82", "H128": "N126 1.01", "Mg129": "10 C at 2.26 to 2.60", "C130": "H135 1.07, C134 1.38, C131 1.47, Mg129 2.26", "C131": "H136 1.11, C132 1.47, C130 1.47, Al1 2.13, Mg129 2.32", "C132": "H137 1.08, C133 1.37, C131 1.47, Mg129 2.49", "C133": "H138 1.08, C132 1.37, C134 1.44, Mg129 2.60", "C134": "H139 1.08, C130 1.38, C133 1.44, Mg129 2.48"}, "bader_charges_e": {"N126": -1.58, "H128": 0.37, "Mg129": 1.72, "C130": -0.22, "C131": -0.64, "C132": -0.14, "C133": -0.1, "C134": -0.13}, "gap_eV": {"r²SCAN+rVV10": 3.32, "HSE06-D3(BJ)": 4.03}, "dipole_e_Å": 0.57, "other_bonds_since_the_reactants": "Al1–C131 formed, and Al10–N126 parted"}, {"state": "intermediate 1", "is": "a minimum", "energy_eV": -1.19, "lengths_Å": {"Mg129–N126": 2.11, "C130–H128": 3.24, "Mg129–C130": 2.29, "N126–H128": 1.02, "Mg129–C131": 2.56, "Mg129–C132": 3.45, "Mg129–C133": 3.76, "Mg129–C134": 3.19}, "other_bonds_since_the_reactants": "Al1–C131 formed, and Al10–N126 parted"}, {"state": "saddle 2", "is": "a saddle", "energy_eV": -0.03, "lengths_Å": {"Mg129–N126": 2.15, "C130–H128": 3.2, "Mg129–C130": 2.34, "N126–H128": 1.02, "Mg129–C131": 3.14, "Mg129–C132": 3.68, "Mg129–C133": 3.5, "Mg129–C134": 2.75}, "angles_deg": {"C130–Mg129–N126": 87, "H128–N126–Mg129": 106, "C131–Mg129–N126": 111, "C132–Mg129–N126": 124, "C133–Mg129–N126": 114, "C134–Mg129–N126": 93, "Mg129–C130–H128": 54, "N126–H128–C130": 75}, "imaginary_wavenumber_per_cm": 287, "bonded_neighbours_Å": {"N126": "H128 1.02, H127 1.02, Al6 1.87, Mg129 2.15", "H128": "N126 1.02", "Mg129": "H125 2.05, N126 2.15, C142 2.32, C130 2.34, C143 2.34, C141 2.36, C144 2.39, C140 2.39", "C130": "H135 1.11, C134 1.46, C131 1.46, Al1 2.25, Mg129 2.34", "C131": "H136 1.09, C132 1.38, C130 1.46, Al1 2.54", "C132": "H137 1.08, C131 1.38, C133 1.41", "C133": "H138 1.08, C134 1.38, C132 1.41", "C134": "H139 1.08, C133 1.38, C130 1.46"}, "bader_charges_e": {"N126": -1.61, "H128": 0.39, "Mg129": 1.71, "C130": -0.61, "C131": -0.22, "C132": -0.01, "C133": -0.01, "C134": -0.08}, "gap_eV": {"r²SCAN+rVV10": 2.02, "HSE06-D3(BJ)": 2.69}, "dipole_e_Å": -0.07, "other_bonds_since_the_reactants": "Al1–C130, Al1–C131, Al1–H135 and H125–Mg129 formed, and Al10–N126 parted"}, {"state": "intermediate 2", "is": "a minimum", "energy_eV": -1.21, "lengths_Å": {"Mg129–N126": 2.18, "C130–H128": 3.74, "Mg129–C130": 3.45, "N126–H128": 1.02, "Mg129–C131": 3.5, "Mg129–C132": 2.94, "Mg129–C133": 2.45, "Mg129–C134": 2.8}, "other_bonds_since_the_reactants": "Al1–C130 and H125–Mg129 formed, and Al10–N126 parted"}, {"state": "intermediate 3", "is": "a minimum", "energy_eV": -1.51, "lengths_Å": {"Mg129–N126": 2.13, "C130–H128": 2.67, "Mg129–C130": 4.14, "N126–H128": 1.03, "Mg129–C131": 3.28, "Mg129–C132": 3.14, "Mg129–C133": 3.91, "Mg129–C134": 4.44}, "bonded_neighbours_Å": {"N126": "H127 1.02, H128 1.03, Al6 1.88, Mg129 2.13", "H128": "N126 1.03", "Mg129": "H120 1.98, H125 2.07, N126 2.13, C142 2.31, C143 2.32, C141 2.38, C144 2.40, C140 2.45", "C130": "H135 1.11, C131 1.48, C134 1.48, Al1 2.04", "C131": "H136 1.08, C132 1.36, C130 1.48", "C132": "H137 1.08, C131 1.36, C133 1.44", "C133": "H138 1.08, C134 1.36, C132 1.44", "C134": "H139 1.08, C133 1.36, C130 1.48"}, "bader_charges_e": {"N126": -1.64, "H128": 0.41, "Mg129": 1.72, "C130": -0.68, "C131": -0.1, "C132": -0.09, "C133": -0.06, "C134": -0.07}, "gap_eV": {"r²SCAN+rVV10": 2.14, "HSE06-D3(BJ)": 2.84}, "dipole_e_Å": -0.02, "other_bonds_since_the_reactants": "Al1–C130, H120–Mg129 and H125–Mg129 formed, and Al10–N126 parted"}, {"state": "saddle 3", "is": "a saddle", "energy_eV": 0.3, "lengths_Å": {"Mg129–N126": 2.02, "C130–H128": 1.25, "Mg129–C130": 3.8, "N126–H128": 1.68, "Mg129–C131": 3.38, "Mg129–C132": 3.76, "Mg129–C133": 4.37, "Mg129–C134": 4.42}, "angles_deg": {"C130–Mg129–N126": 48, "H128–N126–Mg129": 105, "C131–Mg129–N126": 72, "C132–Mg129–N126": 78, "C133–Mg129–N126": 64, "C134–Mg129–N126": 47, "Mg129–C130–H128": 39, "N126–H128–C130": 159}, "imaginary_wavenumber_per_cm": 561, "bonded_neighbours_Å": {"N126": "H127 1.02, Al6 1.79, Mg129 2.02", "H128": "C130 1.25", "Mg129": "N126 2.02, H120 2.03, H125 2.15, C143 2.32, C142 2.32, C144 2.36, C141 2.37, C140 2.40", "C130": "H135 1.12, H128 1.25, C134 1.50, C131 1.51, Al1 2.29", "C131": "H136 1.08, C132 1.35, C130 1.51", "C132": "H137 1.08, C131 1.35, C133 1.45", "C133": "H138 1.08, C134 1.35, C132 1.45", "C134": "H139 1.08, C133 1.35, C130 1.50"}, "bader_charges_e": {"N126": -1.85, "H128": 0.25, "Mg129": 1.71, "C130": -0.48, "C131": -0.06, "C132": -0.01, "C133": -0.02, "C134": -0.04}, "gap_eV": {"r²SCAN+rVV10": 2.09, "HSE06-D3(BJ)": 2.78}, "dipole_e_Å": -0.03, "other_bonds_since_the_reactants": "Al1–C130, H120–Mg129 and H125–Mg129 formed, and Al10–N126 parted"}, {"state": "the path's end", "is": "a minimum", "energy_eV": -0.54, "lengths_Å": {"Mg129–N126": 2.03, "C130–H128": 1.11, "Mg129–C130": 5.05, "N126–H128": 3.89, "Mg129–C131": 4.76, "Mg129–C132": 5.12, "Mg129–C133": 5.6, "Mg129–C134": 5.29}, "bonded_neighbours_Å": {"N126": "H127 1.03, Al6 1.96, Al10 1.97, Mg129 2.03", "H128": "C130 1.11", "Mg129": "H120 1.88, N126 2.03, C140 2.30, C141 2.31, C142 2.31, C144 2.32, C143 2.32", "C130": "H135 1.11, H128 1.11, C131 1.50, C134 1.50", "C131": "H136 1.08, C132 1.34, C130 1.50", "C132": "H137 1.08, C131 1.34, C133 1.46", "C133": "H138 1.08, C134 1.34, C132 1.46", "C134": "H139 1.08, C133 1.34, C130 1.50"}, "bader_charges_e": {"N126": -2.01, "H128": -0.07, "Mg129": 1.7, "C130": -0.06, "C131": -0.04, "C132": -0.02, "C133": -0.03, "C134": -0.04}, "gap_eV": {"r²SCAN+rVV10": 2.87, "HSE06-D3(BJ)": 3.58}, "dipole_e_Å": 0.22, "other_bonds_since_the_reactants": "H120–Mg129 formed"}, {"state": "the surface after the step", "is": "a minimum", "lengths_Å": {"Mg129–N126": 2.04}, "stiff_vibrations_per_cm": [3368], "bonded_neighbours_Å": {"N126": "H127 1.03, Al6 1.96, Al10 1.97, Mg129 2.04", "Mg129": "H120 1.88, N126 2.04, C141 2.30, C140 2.30, C142 2.31, C144 2.32, C143 2.32"}, "bader_charges_e": {"N126": -2.01, "Mg129": 1.7}, "gap_eV": {"r²SCAN+rVV10": 2.66, "HSE06-D3(BJ)": 3.38}, "band_edges_from_the_vacuum_eV": {"r²SCAN+rVV10": {"highest_filled": -6.17, "lowest_empty": -3.51}, "HSE06-D3(BJ)": {"highest_filled": -6.62, "lowest_empty": -3.24}}, "dipole_e_Å": -0.01, "other_bonds_since_the_reactants": "H120–Mg129 formed"}, {"state": "the leaving gas", "is": "a molecule of C₅H₆", "lengths_Å": {"C130–H128": 1.1}, "bonded_neighbours_Å": {"H128": "C130 1.10", "C130": "H135 1.10, H128 1.10, C131 1.50, C134 1.50", "C131": "H136 1.08, C132 1.35, C130 1.50", "C132": "H137 1.08, C131 1.35, C133 1.46", "C133": "H138 1.08, C134 1.35, C132 1.46", "C134": "H139 1.08, C133 1.35, C130 1.50"}, "bader_charges_e": {"H128": 0.03, "C130": 0.02, "C131": -0.05, "C132": -0.04, "C133": -0.04, "C134": -0.05}, "homo_lumo_gap_eV": {"r²SCAN+rVV10": 4.15, "HSE06-D3(BJ)": 5.0}}]}, "structures": {"about": "Positions in Å of the reacting groups and the atoms that hold them, with the vacuum along +z. The slab is periodic in its plane, so two bonded atoms may be printed a cell apart. The minima and saddles are r²SCAN+rVV10's.", "the path's start": "Al1 3.57 0.02 16.14; Al6 3.57 3.29 16.04; Al10 3.56 6.04 16.05; H120 0.68 4.58 17.71; H125 0.89 1.63 17.71; N126 3.40 4.66 17.52; H127 2.63 4.67 18.18; H128 4.28 4.69 18.05; Mg129 2.56 0.54 20.52; C130 4.15 1.19 18.93; C131 3.30 0.18 18.32; C132 3.51 -1.03 19.10; C133 4.48 -0.77 20.05; C134 4.88 0.61 19.95; H135 4.23 2.23 18.63; H136 2.29 0.45 17.99; H137 3.00 -1.96 18.93; H138 4.90 -1.49 20.74; H139 5.66 1.09 20.53; C140 0.88 2.06 20.86; C141 0.29 0.78 20.75; C142 0.76 -0.01 21.84; C143 1.64 0.79 22.62; C144 1.71 2.07 22.02; H145 0.72 2.89 20.18; H146 -0.38 0.46 19.97; H147 0.48 -1.03 22.04; H148 2.14 0.48 23.52; H149 2.29 2.91 22.38", "saddle 1": "Al1 3.59 -0.01 16.16; Al6 3.56 3.14 16.17; Al10 3.59 6.20 15.73; H120 0.77 4.64 17.73; H125 0.84 1.59 17.73; N126 3.41 3.38 17.97; H127 2.52 3.72 18.33; H128 4.16 3.81 18.49; Mg129 2.84 1.23 20.24; C130 4.61 0.67 18.95; C131 3.42 0.14 18.28; C132 2.99 -0.99 19.12; C133 3.90 -1.14 20.14; C134 4.90 -0.12 20.03; H135 5.19 1.52 18.62; H136 2.62 0.84 17.97; H137 2.11 -1.58 18.95; H138 3.87 -1.91 20.90; H139 5.76 -0.01 20.68; C140 1.19 2.77 20.71; C141 0.76 1.50 21.18; C142 1.65 1.09 22.21; C143 2.64 2.10 22.37; C144 2.35 3.14 21.44; H145 0.72 3.35 19.93; H146 -0.10 0.95 20.82; H147 1.59 0.18 22.77; H148 3.45 2.09 23.08; H149 2.91 4.06 21.32", "saddle 2": "Al1 3.59 -0.03 16.16; Al6 3.56 3.12 16.13; Al10 3.58 6.22 15.69; H120 0.89 4.67 17.70; H125 0.94 1.58 17.72; N126 3.43 3.26 17.99; H127 2.90 4.09 18.27; H128 4.35 3.38 18.43; Mg129 2.37 1.82 19.18; C130 3.87 0.21 18.38; C131 3.24 -1.11 18.44; C132 3.50 -1.65 19.69; C133 4.36 -0.79 20.40; C134 4.63 0.31 19.62; H135 4.59 0.60 17.64; H136 2.37 -1.44 17.89; H137 3.03 -2.55 20.06; H138 4.75 -0.97 21.39; H139 5.36 1.08 19.80; C140 0.61 2.97 20.33; C141 0.44 1.57 20.51; C142 1.56 1.09 21.23; C143 2.42 2.18 21.49; C144 1.83 3.34 20.94; H145 -0.07 3.63 19.81; H146 -0.39 0.98 20.16; H147 1.72 0.06 21.53; H148 3.35 2.14 22.04; H149 2.23 4.35 20.99", "saddle 3": "Al1 3.59 0.03 16.11; Al6 3.56 3.08 16.18; Al10 3.59 6.20 15.74; H120 0.88 4.62 17.68; H125 0.69 1.81 17.71; N126 3.33 2.85 17.94; H127 4.17 2.97 18.51; H128 3.45 1.18 17.95; Mg129 1.66 3.26 18.97; C130 3.53 0.01 18.40; C131 2.34 -0.03 19.32; C132 2.78 0.06 20.59; C133 4.23 0.13 20.61; C134 4.70 0.07 19.35; H135 3.57 -0.99 17.91; H136 1.32 -0.12 18.99; H137 2.15 0.07 21.47; H138 4.83 0.19 21.50; H139 5.73 0.10 19.04; C140 0.54 4.91 20.33; C141 -0.26 3.74 20.29; C142 0.48 2.68 20.89; C143 1.74 3.21 21.29; C144 1.77 4.58 20.93; H145 0.26 5.87 19.93; H146 -1.27 3.67 19.91; H147 0.14 1.67 21.03; H148 2.53 2.66 21.79; H149 2.59 5.26 21.12", "the path's end": "Al1 3.57 0.03 15.91; Al6 3.55 3.33 16.11; Al10 3.56 6.01 16.10; H120 0.53 4.60 17.65; H125 0.99 1.70 17.74; N126 3.30 4.66 17.52; H127 4.17 4.66 18.06; H128 3.60 0.83 18.11; Mg129 1.87 4.69 18.97; C130 3.59 -0.05 18.79; C131 2.42 0.02 19.72; C132 2.89 0.09 20.98; C133 4.35 0.09 20.97; C134 4.79 0.01 19.70; H135 3.58 -1.00 18.23; H136 1.39 0.00 19.40; H137 2.28 0.15 21.88; H138 4.97 0.14 21.85; H139 5.81 -0.01 19.35; C140 1.38 5.86 20.89; C141 0.44 4.80 20.78; C142 1.15 3.58 20.86; C143 2.52 3.87 21.03; C144 2.67 5.28 21.06; H145 1.15 6.91 20.88; H146 -0.62 4.92 20.65; H147 0.71 2.59 20.81; H148 3.32 3.15 21.13; H149 3.60 5.82 21.19"}, "notes_on_the_results": {"doubts": ["As relaxed, the surface differs from the surface as it was built and described: it has gained 1 Al–N bond.", "The barrier counts from a well 0.29 eV below the whole adsorbed gas, in which a ligand has passed to the surface (Al1–C130 formed). It isn't that of a direct exchange."]}, "run_times": ["relaxations with the learned potential PET-MAD and D3(BJ) (128 atoms): 161 s on 8 vCPUs (AMD EPYC).", "search for the step's paths with the learned potential PET-MAD and D3(BJ) (149 atoms): 8,948 s on 16 vCPUs (AMD EPYC).", "r²SCAN+rVV10 relaxation in our DFT code, with the learned potential PET-MAD choosing the steps, 8 runs (128 to 149 atoms): 64 to 519 s each on 16 vCPUs (AMD EPYC, Intel Xeon).", "r²SCAN+rVV10 single point in our DFT code, with a search for lower electronic states, 16 runs (128 to 149 atoms): 99 to 277 s each on 16 vCPUs (AMD EPYC).", "r²SCAN+rVV10 relaxation of a molecule in our DFT code, with the learned potential PET-MAD choosing the steps, 2 runs (11 to 21 atoms): 23 to 51 s each on 8 vCPUs (AMD EPYC).", "r²SCAN+rVV10 single point of a molecule in our DFT code, with a search for lower electronic states, 2 runs (11 to 21 atoms): 31 to 54 s each on 8 vCPUs (AMD EPYC).", "r²SCAN+rVV10 search for saddles and their ends in our DFT code, with the learned potential PET-MAD choosing the steps, 3 runs (149 atoms): 1,279 to 3,098 s each on 16 vCPUs (AMD EPYC).", "search for the lowest product with the learned potential PET-MAD and D3(BJ) (149 atoms): 545 s on 16 vCPUs (AMD EPYC).", "rev-vdW-DF2 single point in our DFT code, with a search for lower electronic states, 2 runs (128 to 138 atoms): 95 to 101 s each on 16 vCPUs (AMD EPYC).", "RPBE single point in our DFT code, with a search for lower electronic states, 2 runs (128 to 138 atoms): 87 to 208 s each on 16 vCPUs (AMD EPYC, Intel Xeon).", "HSE06-D3(BJ) single point in our DFT code, with a search for lower electronic states (138 atoms): 22 s on one H100.", "ωB97M-V single point in our DFT code, with a search for lower electronic states (138 atoms): 59 s on one H100.", "rev-vdW-DF2 single point of a molecule in our DFT code, with a search for lower electronic states, 2 runs (11 to 21 atoms): 16 to 33 s each on 8 vCPUs (AMD EPYC).", "RPBE single point of a molecule in our DFT code, with a search for lower electronic states, 2 runs (11 to 21 atoms): 10 to 18 s each on 8 vCPUs (AMD EPYC).", "HSE06-D3(BJ) single point of a molecule in our DFT code, with a search for lower electronic states (21 atoms): 14 s on one H200.", "ωB97M-V single point of a molecule in our DFT code, with a search for lower electronic states (21 atoms): 17 s on one H200.", "HSE06-D3(BJ) single point of a molecule in our DFT code, with a search for lower electronic states (11 atoms): 21 s on 8 vCPUs (AMD EPYC).", "ωB97M-V single point of a molecule in our DFT code, with a search for lower electronic states (11 atoms): 63 s on 8 vCPUs (AMD EPYC).", "HSE06-D3(BJ) single point in our DFT code, with a search for lower electronic states (128 atoms): 18 s on one H200.", "ωB97M-V single point in our DFT code, with a search for lower electronic states (128 atoms): 53 s on one H200.", "rev-vdW-DF2 single points on 7 structures in our DFT code, with a search for lower electronic states (149 atoms): 664 s on 16 vCPUs (AMD EPYC).", "RPBE single points on 7 structures in our DFT code, with a search for lower electronic states (149 atoms): 542 s on 16 vCPUs (AMD EPYC).", "HSE06-D3(BJ) single points on 7 structures in our DFT code, with a search for lower electronic states (149 atoms): 135 s on one H200.", "ωB97M-V single points on 7 structures in our DFT code, with a search for lower electronic states (149 atoms): 429 s on one H200.", "r²SCAN+rVV10 force constants by finite differences in our DFT code, 8 runs (128 to 149 atoms): 373 to 1,934 s each on 16 vCPUs (AMD EPYC).", "r²SCAN+rVV10 force constants by finite differences in our DFT code, 2 runs (11 to 21 atoms): 200 to 352 s each on 8 vCPUs (AMD EPYC)."]}